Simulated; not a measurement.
{"formula": "Ag3Zr3S8", "space_group": "R-3m", "property": "relaxed structure and formation energy", "method": {"name": "r²SCAN", "program": "dft", "known_error": "On compounds other than oxides and halides in our tests, it missed measured formation enthalpies by 0.06 eV per atom and volumes by 1.6% on average. Its competing phases and elements may have used any of our builds. Put on one zero, their energies agreed within 0.13 meV per atom in nine of ten, but about one magnetic run in fifty ended in another state."}, "notes": ["A learned potential took the relaxation's first steps, and DFT finished it. No distortion of lower symmetry was looked for, except any that an order of spins or orbitals brings, so the crystal may be unstable against one.", "The hull is built from a list of measured and predicted phases of these elements, in the same method. Most of those were relaxed by a learned potential and then loosely by DFT, which in a few left the potential's cell as it was.", "In our tests the cohesive energies of 22 transition metals missed by 0.4 eV per atom on average, and a compound carries its elements' errors in proportion.", "The states at the Fermi level are averaged over about 0.1 eV.", "A label such as Ag1 counts that element's sites, in the structure's order.", "The formation energy is relative to fcc Ag, ω-Zr (lower in r²SCAN than its usual form) and orthorhombic S₈.", "Our list of phases has no other structure of this formula, so none was compared."], "caution": "Some of these results are doubtful; see the notes after them.", "structure": {"cell": {"a": 7.585, "c": 18.814}, "sites": [["Ag", "3a", 0, 0, 0], ["Ag", "6c", 0, 0, 0.3785], ["Zr", "9d", 0.5, 0, 0.5], ["S", "6c", 0, 0, 0.2427], ["S", "18h", 0.1555, 0.8445, 0.0907]], "relaxed_in": "r²SCAN", "before_relaxation": {"source": "a calculated one from the Alexandria database", "space_group": "R-3m", "cell": {"a": 7.608, "c": 19.015}, "sites": [["Ag", "3a", 0, 0, 0], ["Ag", "6c", 0, 0, 0.3775], ["Zr", "9d", 0.5, 0, 0.5], ["S", "6c", 0, 0, 0.2426], ["S", "18h", 0.1556, 0.8444, 0.091]]}}, "values": {"formation_energy_eV_per_atom": -1.169, "energy_above_hull_meV_per_atom": 34, "cohesive_energy_eV_per_atom": 4.69, "band_gap_eV": 0.0, "states_at_fermi_level_per_eV_per_atom": 0.37, "unenhanced_sommerfeld_coefficient_mJ_per_K2_per_mol_of_atoms": 0.86, "density_g_per_cm3": 4.54, "volume_Å3_per_atom": 22.32, "magnetic_order": "none", "dimensions_of_bonding": 3, "is_polar": false, "nearest_neighbours_Å": {"Ag–S": 2.49, "Zr–S": 2.56}, "neighbours": {"Ag1": "6 S at 2.66 Å [AgS₆ octahedron, angles 83 to 97°]", "Ag2": "4 S (3 at 2.49 and 1 at 2.56 Å) [AgS₄ tetrahedron]", "Zr": "6 S (4 at 2.56 and 2 at 2.62 Å) [ZrS₆ octahedron, angles 86 to 94°]", "S1": "1 Ag at 2.56 Å and 3 Zr at 2.62 Å", "S2": "2 Ag at 2.49 and 2.66 Å and 2 Zr at 2.56 Å"}, "shortest_distances_of_other_pairs_Å": {"Zr–Zr": 3.79, "Ag–Zr": 3.82}, "lowest_mixture_of_other_formulas": [{"formula": "ZrS2", "space_group": "P-3m1", "share_of_atoms": 0.536, "formation_energy_eV_per_atom": -1.793, "structure_is_from": "the Materials Project"}, {"formula": "Ag2S", "space_group": "Cmcm", "share_of_atoms": 0.321, "formation_energy_eV_per_atom": -0.125, "structure_is_from": "the Materials Project"}, {"formula": "ZrS3", "space_group": "P2_1/m", "share_of_atoms": 0.143, "formation_energy_eV_per_atom": -1.418, "structure_is_from": "the Materials Project"}], "energy_above_that_mixture_meV_per_atom": 34}, "notes_on_the_results": {"notes": ["In a separate calculation of its elastic constants at 0 K, a strain lowered the structure's energy, so it came out mechanically unstable. These values are for it undistorted.", "Through its 6 S, Ag1 shares edges with 6 Zr, and corners with 6 Ag (Ag–S–Ag 120°). Through its 4 S, Ag2 shares corners with 3 Ag (Ag–S–Ag 120°) and 9 Zr. Through its 6 S, Zr shares edges with 2 Ag and 4 Zr, and corners with 6 Ag.", "No lower state came from starting with parallel spins. The first, coarse run had moments, which died in the relaxation."]}, "run_times": {"relaxation_and_ground_state": ["The learned potential PET-MAD, first guess at the structure, which DFT may not use (14 atoms): 9 s on 4 vCPUs (Intel Xeon).", "r²SCAN single point, 4 runs (14 atoms): from 17 s (5×5×5 k-mesh, light settings) to 34 s (5×5×5 k-mesh, spin-polarised, light settings) on 4 vCPUs (Intel Xeon), summing to 95 s.", "r²SCAN single point (14 atoms, 7×7×7 k-mesh): 13 s on 16 vCPUs (Intel Xeon).", "r²SCAN relaxation, 2 runs (14 atoms, 5×5×5 k-mesh, spin-polarised, 6 steps): 16 to 20 s each on 16 vCPUs (Intel Xeon).", "r²SCAN single point with band energies (14 atoms, 196 k-points, bands at 101 k-points): 9 s on 16 vCPUs (Intel Xeon).", "Together these used 22 vCPU-minutes."]}}